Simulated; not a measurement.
{"formula": "La3Au4Zn2", "space_group": "C2/m", "property": "optical response and colour of a metal", "method": {"name": "r²SCAN", "program": "dft", "known_error": "In our tests on 21 metals, its reflectance near 633 nm missed the measured one by 4 percentage points in the median, but by 19 to 28 in copper, TiN and AuAl₂, and in an earlier test by 38 in VN."}, "notes": ["The spectrum is that of independent particles, without local fields or spin–orbit coupling. The free electrons' damping isn't calculated, but taken as 0.1 eV. The transitions between bands are smeared by 0.1 eV, and their lifetimes, which would smooth peaks and dips, are left out.", "A reflectance is a flat surface's at normal incidence, and the colour is that of its mirror reflection in daylight. They and ε are means over polarisations. The film is free-standing and has that mean ε, and the sunlight is AM1.5G. The sphere is far smaller than the wavelength, and a value for a range is a mean over photon energy.", "r²SCAN puts the filled d bands of Au too high, so any transitions from them begin too low, in a true metal by some tenths of an eV. r²SCAN misplaces the f levels of La, so the transitions from or to them are unreliable.", "The lowest plasmon is taken as the first energy at which ε₁ rises through zero with an ε₂ under 2, or under 5 if that zero is sharp. The strongest peak of energy loss can lie far higher. Over 8 eV ε₁ often grazes zero, so the plasmon can be many eV wide, and another zero could have counted. Its energy hasn't been tested against measurement."], "caution": "The crystal's structure or ground state is in some doubt; see the notes after the results.", "structure": {"cell": {"a": 11.112, "b": 4.624, "c": 8.926, "beta": 112.37}, "sites": [["La", "2a", 0, 0, 0], ["La", "4i", 0.3413, 0, 0.3269], ["Au", "4i", 0.0688, 0, 0.3909], ["Au", "4i", 0.285, 0, 0.9337], ["Zn", "4i", 0.3766, 0, 0.7054]], "relaxed_in": "r²SCAN", "starting_structure": "a calculated one from the Open Quantum Materials Database"}, "values": {"unscreened_plasma_energy_of_free_electrons_eV": 4.06, "least_unscreened_plasma_energy_over_polarisations_eV": 3.43, "polarisation_of_plasmon_and_onset": "in the direction in which the crystal conducts best", "lowest_plasmon_eV": 12.09, "interband_onset_eV": null, "reflectance_percent": {"450 nm": 48, "550 nm": 59, "633 nm": 71, "650 nm": 72}, "permittivity_at_633_nm": {"ε1": -12, "ε2": 10}, "interband_ε2": {"0.5 eV": 81, "0.75 eV": 62, "1 eV": 43, "1.25 eV": 30, "1.5 eV": 22, "2 eV": 9.2, "3 eV": 6.3, "5 eV": 7.0}, "plasmonic_quality_−ε1/ε2_at_633_nm": 1.2, "colour_CIELAB": {"L*": 82, "a*": 5, "b*": 12, "C*": 13}, "sunlight_absorbed_by_an_opaque_piece_percent": 33, "daylight_through_a_10_nm_film_percent": 42, "width_of_hyperbolic_range_eV": 0.0, "absorption_of_a_small_sphere_in_water_um2_per_um3": {"400 to 700 nm": 31, "700 to 1350 nm": 4.1}, "mean_interband_ε2_from_800_to_2500_nm": 45}, "ground_state": {"method": "r²SCAN", "program": "dft", "energy_above_hull_meV_per_atom": 0, "magnetic_order": "none"}, "notes_on_the_results": {"notes": ["The free electrons' plasma energy is 4.06 eV (4.4 along b, 4.3 at 18° from c and 3.4 at 41° from a). The plasmon is given for light polarised in the direction in which the crystal conducts best. That polarisation's ε₁ first rises through zero at 3.46 eV, but with an ε₂ of 4.4 that is too damped to count as a plasmon. With such a loss a zero counts only if its width is under a fifth of its energy, and this one's width is 1.49 eV. The lowest zero that is sharp, or has little loss, is the plasmon at 12.09 eV.", "Up to 8 eV, the mean ε₂ of the transitions between bands has a local peak of 8.3 at 4.6 eV. For light polarised in the direction in which the crystal conducts best, the ε₂ of the transitions between bands is already over 1 at 0.3 eV, the lowest energy that is looked at, so no onset is given. A clear window, in which it stays under 1 just above the plasmon, is looked for only where the plasmon lies under 5 eV.", "At 633 nm, depending on the polarisation, the reflectance runs from 69 to 73%, a contrast of 4 points.", "Between 0.5 and 5 eV, a small sphere of it in water absorbs with its most prominent peak at 3.20 eV, where its cross-section for each volume is 60 μm² per μm³ and ε is −1.5 + 4.4i for the polarisation that absorbs most. The sphere's plasmon needs ε₁ near −3.5 and a small ε₂.", "From 4.68 eV to 5.83 eV, ε₁ is negative for one polarisation and positive for another, and that is the widest of several such stretches. But to count as hyperbolic it has to be larger in size than ε₂ in both, and no such range is 0.05 eV wide. Within that stretch it comes nearest at 5.64 eV, where ε is −0.94 + 6.0i at 50° from a and 0.95 + 6.9i at 28° from c.", "The remaining notes are on the crystal's structure and ground state.", "Learned potentials relaxed some other structures of this formula and put them higher, and DFT didn't calculate them, so one may still be lower."]}, "run_times": {"this_property": ["r²SCAN single point with independent-particle optics (9 atoms, 288 k-points, 164 bands, k·p interpolation between the k-points): 3.6 min on 4 vCPUs (AMD EPYC)."]}}